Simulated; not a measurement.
{"formula": "Y6Ir5Zn", "space_group": "Immm", "property": "plasma frequency and Fermi velocity", "method": {"name": "r²SCAN", "program": "The DFT code and BoltzTraP2 26.3.1", "known_error": "In our tests on 28 metals, its plasma frequencies missed the measured ones by 13% in the median and were mostly too high, most of all in the magnets Fe and FeSn, at 1.7 and 2.6 times the measured."}, "notes": ["BoltzTraP2 interpolated the bands from 2800 irreducible k-points. The sums over the Fermi surface are at 300 K, without spin–orbit coupling. The plasma frequency is Drude's, unscreened. All electrons are taken to have one mean free path λ, which isn't calculated. Correlations that make electrons heavier are left out."], "structure": {"cell": {"a": 4.87, "b": 6.814, "c": 14.653}, "sites": [["Y", "4g", 0, 0.2442, 0], ["Y", "8l", 0, 0.2527, 0.3309], ["Ir", "2b", 0, 0.5, 0.5], ["Ir", "4i", 0, 0, 0.167], ["Ir", "4j", 0.5, 0, 0.3359], ["Zn", "2c", 0.5, 0.5, 0]], "relaxed_in": "r²SCAN", "starting_structure": "a calculated one from the Alexandria database"}, "values": {"plasma_frequency_eV": 3.93, "rms_fermi_velocity_1e5_m_per_s": 5.2, "resistivity_times_mean_free_path_1e-16_ohm_m2": 17.5, "lowest_plasma_frequency_eV": 3.8, "highest_plasma_frequency_eV": 4.12, "resistivity_times_mean_free_path_along_best_axis_1e-16_ohm_m2": 16.7, "resistivity_times_mean_free_path_along_worst_axis_1e-16_ohm_m2": 19.1}, "ground_state": {"method": "r²SCAN", "program": "dft", "energy_above_hull_meV_per_atom": 49, "magnetic_order": "none"}, "notes_on_the_results": {"notes": ["The plasma frequency is 4.12 eV along c, 3.87 along a and 3.80 along b, with a root mean square of 3.93. On their own k-mesh, these sums have 0.44 states per eV and atom at the Fermi level.", "The resistivity times λ is 16.7 × 10⁻¹⁶ Ω m² along c, 17.0 along b and 19.1 along a, with a harmonic mean of 17.5."]}, "run_times": {"this_property": ["r²SCAN single point with band energies, 11 runs (12 atoms, 200 k-points): from 9 s (bands at 159 k-points) to 81 s (bands at 980 k-points) on 16 vCPUs, summing to 7.1 min.", "BoltzTraP2, band interpolation and Boltzmann transport, 5 runs (12 atoms, 8 bands): from 5 s (65 irreducible k-points) to 64 s (2,800 irreducible k-points) on 4 vCPUs (AMD EPYC), summing to 95 s.", "Together these used 2.0 vCPU-hours."]}}